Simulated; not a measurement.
{"formula": "Ta2NbSe4", "space_group": "C2/m", "property": "orbital make-up of the electronic states", "method": {"name": "r²SCAN, with Löwdin's projections of the states", "program": "our DFT code", "known_error": "In our tests on 61 crystals, our DFT code and VASP agreed within 0.05 eV on a centre and 1 point on a share nine times in ten, but another choice of orbitals often changes a share by 10 to 60% of itself, and typically moves a centre by 0.1 eV, or by 0.3 for an early metal's d and 0.7 for a metal's p."}, "notes": ["Our DFT code projects the states on free atoms' orbitals, made orthogonal by Löwdin's method, and our own script averages over energy, so counts and shares are approximate.", "A shell's centre is the mean energy of the middle 80% of its filled states, over all its element's atoms, and its marks are the means around their 10% and 90% points. Its count includes its share of the bonds, so a formally empty shell has one too.", "Energies are from the Fermi level, and states are counted down to −17 eV. A shell may have gaps between its marks, so its centre is a mean and needn't be a level. Weight in a distant band can pull a mark far out, and the centre too.", "Densities of states are of both spins, and are converged to about 5%, except beside narrow peaks and in dips. Those at the Fermi level are averaged over about 0.1 eV, so beside a steep edge they take in its tail.", "The rest of the states lies in shells that aren't named, such as most elements' outer s, or in no orbital, as between the atoms. Most metals' empty p shells aren't projected on, so their neighbours' counts and shares take in part of that weight.", "These states are calculated without spin–orbit coupling, which would split Se 4p and Ta 5d.", "The remaining notes are on the crystal's structure and ground state.", "r²SCAN can give a metal moments that are too large, or that the real one lacks, and can choose the wrong order."], "values": {"filled_shells": {"Ta 5d": {"electrons_per_atom": 4.0, "centre_eV": -2.94, "lower_mark_eV": null, "upper_mark_eV": -0.5}, "Nb 4d": {"electrons_per_atom": 4.2, "centre_eV": -2.64, "lower_mark_eV": -7.8, "upper_mark_eV": -0.5}, "Se 4p": {"electrons_per_atom": 4.4, "centre_eV": -4.37, "lower_mark_eV": -6.3, "upper_mark_eV": -2.3}}, "states_at_the_fermi_level_per_eV_per_atom": 0.38, "mean_states_per_eV_per_atom_in_ranges_from_the_fermi_level": {"−1.5 to 0 eV": 0.57, "−0.3 to 0 eV": 0.46, "0 to 0.3 eV": 0.3, "0 to 1.5 eV": 0.42}, "shares_at_the_fermi_level_percent": {"Ta 5d": 52, "Nb 4d": 28, "Se 4p": 16, "the rest": 4}, "states_at_the_fermi_level_per_eV_per_atom_of_its_element": {"Ta 5d": 0.69, "Nb 4d": 0.75, "Se 4p": 0.11}}, "structure": {"cell": {"a": 14.178, "b": 3.47, "c": 6.333, "beta": 114.58}, "sites": [["Ta", "4i", 0.2555, 0, 0.3246], ["Nb", "2a", 0, 0, 0], ["Se", "4i", 0.1048, 0, 0.4537], ["Se", "4i", 0.3583, 0, 0.0209]], "relaxed_in": "r²SCAN", "starting_structure": "a calculated one from the Alexandria database"}, "ground_state": {"method": "r²SCAN", "program": "our DFT code", "energy_above_hull_meV_per_atom": 44, "magnetic_order": "antiferromagnetic"}, "notes_on_the_results": {"notes": ["Part of Ta 5d lies far down, among the s bands, which pull its lower mark down to −8.3 eV, so that isn't given as a value.", "Within 1.5 eV of the Fermi level the density of states, per eV and atom and averaged over about 0.1 eV, is highest (0.85) at +1.20 eV. Within 1.5 eV of the Fermi level it is lowest (0.17) at +0.55 eV."]}, "run_times": {"this_property": ["Our DFT code, r²SCAN single point with density of states (14 atoms, 6×6×6 k-mesh, 1,200-point k-mesh for the density of states, spin-polarised): 1.9 min on 16 vCPUs (AMD EPYC)."]}}